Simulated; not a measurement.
{"formula": "SrCa4O5", "space_group": "C2/m", "property": "point defect", "of": {"defect": "N on O's site", "site": ["O", "2c", 0, 0, 0.5]}, "method": {"name": "HSE06 supercell at one k-point, with the atoms held where r²SCAN left them after a search in PBEsol, and corrected for its size, with a higher spin's energy counted from its closed shell's by a second code", "program": "VASP 6.6.1, with our DFT code for the band gap and the permittivities, our DFT code for the energy of a higher spin against its closed shell, and pydefect 0.10.1 for the correction", "known_error": "Only two deep acceptors' levels were checked, which were 0.06 and 0.13 eV deeper than measured. None of those checks against measurement had a state whose energy was counted from its closed shell's by a second code, as one is here."}, "notes": ["The remaining notes are on the crystal's structure and ground state.", "The gap in r²SCAN is typically 20 to 30% too narrow, by our tests."], "caution": "Some of these results are doubtful; see the notes after them.", "structure": {"cell": {"a": 11.429, "b": 3.44, "c": 8.452, "beta": 119.49}, "sites": [["Sr", "2a", 0, 0, 0], ["Ca", "4i", 0.1979, 0, 0.7962], ["Ca", "4i", 0.399, 0, 0.5952], ["O", "2c", 0, 0, 0.5], ["O", "4i", 0.2039, 0, 0.3082], ["O", "4i", 0.3951, 0, 0.1074]], "relaxed_in": "r²SCAN", "starting_structure": "a calculated one from the Alexandria database"}, "values": {"host_band_gap_eV": 5.16, "stable_charges": null, "transition_levels": [{"charges": "+3/+2", "above_valence_band_eV": null, "below_conduction_band_eV": null}, {"charges": "+2/+1", "above_valence_band_eV": null, "below_conduction_band_eV": null}, {"charges": "+1/0", "above_valence_band_eV": null, "below_conduction_band_eV": null}, {"charges": "0/-1", "above_valence_band_eV": 2.42, "below_conduction_band_eV": 2.74}]}, "ground_state": {"method": "r²SCAN", "program": "our DFT code", "energy_above_hull_meV_per_atom": 20, "magnetic_order": "none"}, "notes_on_the_results": {"notes": ["Charges from +3 to −1 were calculated, in a supercell of 80 atoms whose images lie 10.9 Å apart. There, at one mean-value k-point, away from Γ, VASP relaxed 21 defect structures with PBEsol, and then, with r²SCAN, the best at each charge that the defect held. A relaxation stops, often at its first step in the second functional, once it is predicted to gain under 4 meV more in the first or 8 meV in the second, and that gain is counted. One that runs out of steps may have up to 50 meV left. The size correction (after Kumagai and Oba) uses a static permittivity of 15.0 to 16.1 by axis. Of three sites it is on the one that is lowest at a charge of −1, by 0.06 and 0.13 eV in PBEsol. Its other charges were started only there, and on another site its levels may differ.", "VASP then ran HSE06 on five of the defect's structures and on the perfect cell, with the atoms held. Those are the states that were stable in r²SCAN or might become so, and the hybrid hasn't tested any other charge. The valence-band top is the perfect cell's highest level, moved by r²SCAN's step from its k-point to the true top, and the gap of 5.2 eV is HSE06's by our DFT code.", "The level (0/−1) lies 2.42 eV above the valence-band top and 2.74 eV below the conduction-band bottom.", "At a charge of −1, it has 6 Ca at 2.38 Å, where O had 6 Ca at 2.42 Å. At a charge of 0, with one unpaired electron and 86% of the atoms' spin on one N, it has 6 Ca at 2.46 Å, where O had 6 Ca at 2.42 Å. At a charge of +1, with two unpaired electrons and 83% of the atoms' spin on one N, it has 6 Ca at 2.54 Å, where O had 6 Ca at 2.42 Å. At a charge of +2, with one unpaired electron and 67% of the atoms' spin on one N, it has 1 O at 1.41 Å and 4 Ca at 2.35 to 2.59 Å, where O had 6 Ca at 2.42 Å (of which 2 Ca are now 3.11 Å away), and lies 0.7 Å off the site, and one O atom has moved 1.2 Å towards the defect's site. At a charge of +3, with two unpaired electrons and 82% of the atoms' spin on one N and one O, it has 1 O at 1.29 Å and 2 Ca at 2.26 Å, where O had 6 Ca at 2.42 Å (of which 4 Ca are now 2.89 to 3.87 Å away), and lies 1.5 Å off the site.", "Where a closed shell's last filled and first empty orbitals lay close in energy and were at least partly localised, our DFT code relaxed it in r²SCAN both without spin and as a triplet. For the charge of +3, where they lay 0.37 eV apart, the triplet was then relaxed in VASP too, and there it lies 0.68 eV lower than the closed shell, and so takes its place. Our DFT code then ran HSE06 on both spins, each held at its own structure in r²SCAN. The higher spin's energy is VASP's for the closed shell plus our DFT code's difference, and its atoms' spins are our DFT code's, by Hirshfeld's partition. In HSE06 the triplet at +3 is 0.85 eV lower than the closed shell, and takes its place. No state with opposed spins and no net moment was sought.", "At a charge of +3, HSE06 leaves a force of 1.0 eV/Å, net of any in the perfect cell, on an atom, so that state might gain up to some tenths of an eV by relaxing.", "Each charge's spin was chosen at a k-point that splits degenerate levels, and in PBEsol unless another came close there or a triplet was run as above, so a higher one may be the true one. Only the nearest neighbours are listed, so longer bonds may be left out.", "The charge +2 came out stable by no more than this method's error, so it may not be stable at all. In the study in r²SCAN, the last hole at a charge of +2 is bound hardly more deeply, if at all, than one that traps itself in the perfect crystal, which gains 0.26 eV with its self-interaction avoided. So it may belong or pass to the host, and that charge may not be stable. HSE06 often makes so wide a gap too narrow, by a few tenths of an eV or, in the widest, by over 2 eV, so levels may lie further from one edge or both than is given, and one just inside the true gap may be missed.", "With two or more holes, this defect may have a lower structure than the search found, since the atoms around it can then bond or move in more ways than were tried. So the values that this is likeliest to change aren't given, and the others are for the structures that were found."]}, "run_times": {"this_property": ["Our DFT code, r²SCAN single point (10 atoms, 81 k-points): 8 s on 4 vCPUs (AMD EPYC).", "Our DFT code, HSE06 single point (10 atoms, 36 k-points): 27 s on 16 vCPUs (AMD EPYC).", "Our DFT code, r²SCAN single point with band energies (10 atoms, 144 k-points, bands at 4 k-points): 10 s on 4 vCPUs (AMD EPYC).", "Our DFT code, r²SCAN DFPT Γ-point phonons, permittivity and Born charges with their ground state (10 atoms, 81 k-points, further k-points of its own for the field's response): 19 s on 16 vCPUs (AMD EPYC).", "pydefect, finite-size charge corrections, 31 runs: 2 to 4 s each on 4 vCPUs, summing to 73 s.", "Our DFT code, r²SCAN relaxation of a supercell's atoms, to compare its spins, 2 runs (80 atoms, 1 k-point): 2.5 min (2 steps) and 4.6 min (spin-polarised, 3 steps) on 4 vCPUs (Intel Xeon).", "Our DFT code, HSE06 single point of a supercell, to compare its spins, 2 runs (80 atoms, 1 k-point): 7.6 min and 11 min (spin-polarised) on 4 vCPUs (Intel Xeon).", "Its runs, timed or not, include those on the perfect crystal, and the semilocal search for the defect's structures."]}}